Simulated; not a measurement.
{"formula": "ZrNb(PO4)3", "space_group": "R3c", "property": "Bader charges", "method": {"name": "r²SCAN, with Bader's analysis of the density", "program": "our DFT code", "known_error": "In our tests on over 100 crystals, our DFT code's and VASP's mean charges of an element differed by 0.01 e in the median, and by about 0.3 e at most, in perchlorates, where our DFT code's match a calculation with all the electrons."}, "notes": ["Sites are numbered by element in the order of the structure's list, and are given only where an element's atoms differ by 0.05 e or more.", "A Bader charge is not an oxidation state: in a salt it's usually smaller, and in an alloy it also counts how the atoms share the space.", "Our own script averages the atoms' charges, and gives any maximum of the density on a bond between two like atoms of a non-metal or metalloid to those atoms.", "The remaining notes are on the crystal's structure and ground state.", "In a wide-gap oxide of Ti, V, Nb, Ta, Mo or W, the gap in r²SCAN is typically 0 to 15% below the measured edge of absorption, by our tests."], "structure": {"cell": {"a": 8.811, "c": 22.519}, "sites": [["Zr", "6a", 0, 0, -0.0022], ["Nb", "6a", 0, 0, 0.2159], ["P", "18b", 0.0584, 0.3805, 0.2749], ["O", "18b", 0.0201, 0.1954, 0.5537], ["O", "18b", 0.0463, 0.2002, 0.2653], ["O", "18b", 0.1418, 0.458, 0.6182], ["O", "18b", 0.1755, 0.4663, 0.3299]], "relaxed_in": "r²SCAN", "starting_structure": "a calculated one from the Materials Project"}, "values": {"mean_charges_e": {"Zr": 2.84, "Nb": 3.03, "P": 3.92, "O": -1.47}, "charges_of_unlike_sites_e": {"O1": -1.52, "O2": -1.41, "O3": -1.5, "O4": -1.45}, "mean_basin_volumes_Å3": {"Zr": 9.9, "Nb": 8.9, "P": 2.8, "O": 16.8}}, "ground_state": {"method": "r²SCAN", "program": "our DFT code", "energy_above_hull_meV_per_atom": 0, "magnetic_order": "none"}, "notes_on_the_results": {"notes": ["The basins leave out 9% of the cell, where the density is under 0.001 electrons per bohr³."]}, "run_times": {"this_property": ["Our DFT code, r²SCAN single point with Bader charges (34 atoms, 108 k-points): 22 s on 16 vCPUs (AMD EPYC)."]}}